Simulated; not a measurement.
{"series": "Responses to fields and strains: ZrO2 with 1 Ga on cation sites and 1 X on cation sites, in a cell of 32 formula units, stress-free", "what_changes": "the element X", "about": "These values are gathered from the members' own records, and the series may have further members that aren't given here. A pair of members is compared in the methods that have both. The methods disagree on it if two put it in opposite orders, each by more than any stated margin, and it's otherwise too close to tell if one is within that margin. Signs are counted likewise. A percentage is null where the mean size is within the margin. Agreement between methods doesn't show that they're right.", "quantities": [{"quantity": "the polar phase's mean static permittivity", "methods_and_checks": ["DFT, for one domain at 0 K, from structures that the learned potential PET-MAD proposed. Each functional has its own relaxations. Against measurements, the static permittivity of stress-free cells in r²SCAN+rVV10 had errors of −31 to +145% (8 values) in HfO2 and its alloys and −11 to +27% (6 values) in ZrO2 and its alloys."], "members": [{"member": "Nb", "r²SCAN+rVV10": 25.9, "r²SCAN": 26.9, "PBEsol": 27.3, "LDA": 25.4, "HSE06": 25.9}, {"member": "Ta", "r²SCAN+rVV10": 25.6, "r²SCAN": 26.5, "PBEsol": 26.9, "LDA": 25.1, "HSE06": 25.5}, {"member": "V", "r²SCAN+rVV10": 28.3, "r²SCAN": 29.1, "PBEsol": 30.2, "LDA": 28.0, "HSE06": 28.0}], "agreement": {"margin": 0.3, "all methods": {"on_each_member's_sign": {"agree": 3, "disagree": 0}, "on_each_pair's_order": {"agree": 2, "disagree": 0, "too_close_to_tell": 1}}, "r²SCAN against r²SCAN+rVV10": {"on_each_member's_sign": {"agree": 3, "disagree": 0}, "on_each_pair's_order": {"agree": 2, "disagree": 0, "too_close_to_tell": 1}, "mean_difference": 0.9, "mean_absolute_difference_as_percent_of_the_mean_size": 3.4, "mean_absolute_difference_in_changes_between_members_as_percent_of_their_mean_size": 7.4}, "PBEsol against r²SCAN+rVV10": {"on_each_member's_sign": {"agree": 3, "disagree": 0}, "on_each_pair's_order": {"agree": 2, "disagree": 0, "too_close_to_tell": 1}, "mean_difference": 1.53, "mean_absolute_difference_as_percent_of_the_mean_size": 5.8, "mean_absolute_difference_in_changes_between_members_as_percent_of_their_mean_size": 22.2}, "LDA against r²SCAN+rVV10": {"on_each_member's_sign": {"agree": 3, "disagree": 0}, "on_each_pair's_order": {"agree": 2, "disagree": 0, "too_close_to_tell": 1}, "mean_difference": -0.433, "mean_absolute_difference_as_percent_of_the_mean_size": 1.6, "mean_absolute_difference_in_changes_between_members_as_percent_of_their_mean_size": 7.4}, "HSE06 against r²SCAN+rVV10": {"on_each_member's_sign": {"agree": 3, "disagree": 0}, "on_each_pair's_order": {"agree": 2, "disagree": 0, "too_close_to_tell": 1}, "mean_difference": -0.133, "mean_absolute_difference_as_percent_of_the_mean_size": 0.5, "mean_absolute_difference_in_changes_between_members_as_percent_of_their_mean_size": 11.1}}}, {"quantity": "the polar phase's e33, in C/m²", "methods_and_checks": ["DFT, for one domain at 0 K, from structures that the learned potential PET-MAD proposed. Each functional has its own relaxations. Signs are for an axis along the polarisation, as counted from the fluorite structure. This quantity wasn't checked against measurements in HfO2 or ZrO2."], "members": [{"member": "Nb", "r²SCAN+rVV10": -1.8, "r²SCAN": -1.66, "PBEsol": -1.68, "LDA": -1.88, "HSE06": -1.58}, {"member": "Ta", "r²SCAN+rVV10": -1.79, "r²SCAN": -1.64, "PBEsol": -1.67, "LDA": -1.87, "HSE06": -1.55}, {"member": "V", "r²SCAN+rVV10": -1.88, "r²SCAN": -1.75, "PBEsol": -1.75, "LDA": -1.93, "HSE06": -1.67}], "agreement": {"margin": 0.015, "all methods": {"on_each_member's_sign": {"agree": 3, "disagree": 0}, "on_each_pair's_order": {"agree": 2, "disagree": 0, "too_close_to_tell": 1}}, "r²SCAN against r²SCAN+rVV10": {"on_each_member's_sign": {"agree": 3, "disagree": 0}, "on_each_pair's_order": {"agree": 2, "disagree": 0, "too_close_to_tell": 1}, "mean_difference": 0.14, "mean_absolute_difference_as_percent_of_the_mean_size": 7.7, "mean_absolute_difference_in_changes_between_members_as_percent_of_their_mean_size": 22.2}, "PBEsol against r²SCAN+rVV10": {"on_each_member's_sign": {"agree": 3, "disagree": 0}, "on_each_pair's_order": {"agree": 2, "disagree": 0, "too_close_to_tell": 1}, "mean_difference": 0.123, "mean_absolute_difference_as_percent_of_the_mean_size": 6.8, "mean_absolute_difference_in_changes_between_members_as_percent_of_their_mean_size": 11.1}, "LDA against r²SCAN+rVV10": {"on_each_member's_sign": {"agree": 3, "disagree": 0}, "on_each_pair's_order": {"agree": 2, "disagree": 0, "too_close_to_tell": 1}, "mean_difference": -0.07, "mean_absolute_difference_as_percent_of_the_mean_size": 3.8, "mean_absolute_difference_in_changes_between_members_as_percent_of_their_mean_size": 33.3}, "HSE06 against r²SCAN+rVV10": {"on_each_member's_sign": {"agree": 3, "disagree": 0}, "on_each_pair's_order": {"agree": 2, "disagree": 0, "too_close_to_tell": 1}, "mean_difference": 0.223, "mean_absolute_difference_as_percent_of_the_mean_size": 12.2, "mean_absolute_difference_in_changes_between_members_as_percent_of_their_mean_size": 33.3}}}, {"quantity": "the polar phase's d33 with its plane clamped, in pm/V", "methods_and_checks": ["DFT, for one domain at 0 K, from structures that the learned potential PET-MAD proposed. Each functional has its own relaxations. Signs are for an axis along the polarisation, as counted from the fluorite structure. This quantity wasn't checked against measurements in HfO2 or ZrO2."], "members": [{"member": "Nb", "r²SCAN+rVV10": -4.81, "r²SCAN": -4.38, "PBEsol": -4.63, "LDA": -5.04, "HSE06": -4.03}, {"member": "Ta", "r²SCAN+rVV10": -4.75, "r²SCAN": -4.31, "PBEsol": -4.58, "LDA": -5.0, "HSE06": -3.94}, {"member": "V", "r²SCAN+rVV10": -5.05, "r²SCAN": -4.69, "PBEsol": -4.86, "LDA": -5.18, "HSE06": -4.34}], "agreement": {"margin": 0.05, "all methods": {"on_each_member's_sign": {"agree": 3, "disagree": 0}, "on_each_pair's_order": {"agree": 2, "disagree": 0, "too_close_to_tell": 1}}, "r²SCAN against r²SCAN+rVV10": {"on_each_member's_sign": {"agree": 3, "disagree": 0}, "on_each_pair's_order": {"agree": 3, "disagree": 0}, "mean_difference": 0.41, "mean_absolute_difference_as_percent_of_the_mean_size": 8.4, "mean_absolute_difference_in_changes_between_members_as_percent_of_their_mean_size": 26.7}, "PBEsol against r²SCAN+rVV10": {"on_each_member's_sign": {"agree": 3, "disagree": 0}, "on_each_pair's_order": {"agree": 2, "disagree": 0, "too_close_to_tell": 1}, "mean_difference": 0.18, "mean_absolute_difference_as_percent_of_the_mean_size": 3.7, "mean_absolute_difference_in_changes_between_members_as_percent_of_their_mean_size": 6.7}, "LDA against r²SCAN+rVV10": {"on_each_member's_sign": {"agree": 3, "disagree": 0}, "on_each_pair's_order": {"agree": 2, "disagree": 0, "too_close_to_tell": 1}, "mean_difference": -0.203, "mean_absolute_difference_as_percent_of_the_mean_size": 4.2, "mean_absolute_difference_in_changes_between_members_as_percent_of_their_mean_size": 40.0}, "HSE06 against r²SCAN+rVV10": {"on_each_member's_sign": {"agree": 3, "disagree": 0}, "on_each_pair's_order": {"agree": 3, "disagree": 0}, "mean_difference": 0.767, "mean_absolute_difference_as_percent_of_the_mean_size": 15.7, "mean_absolute_difference_in_changes_between_members_as_percent_of_their_mean_size": 33.3}}}, {"quantity": "the tetragonal phase's mean static permittivity", "methods_and_checks": ["DFT, for one domain at 0 K, from structures that the learned potential PET-MAD proposed. Each functional has its own relaxations. Against measurements, the static permittivity of stress-free cells in r²SCAN+rVV10 had errors of −31 to +145% (8 values) in HfO2 and its alloys and −11 to +27% (6 values) in ZrO2 and its alloys."], "members": [{"member": "Nb", "r²SCAN+rVV10": 50.5, "r²SCAN": 58.3, "PBEsol": 54.3, "LDA": 41.0, "HSE06": 55.4}, {"member": "Ta", "note": "Its own record lists a doubt. The tetragonal phase's ions don't respond linearly to fields of ±1 MV/cm in r²SCAN+rVV10, so its linear values may hold only for much smaller ones.", "r²SCAN+rVV10": 53.0, "r²SCAN": 70.6, "PBEsol": 56.8, "LDA": 45.6, "HSE06": 65.0}, {"member": "V", "r²SCAN+rVV10": 42.5, "r²SCAN": 48.0, "PBEsol": 45.5, "LDA": 36.3, "HSE06": 46.2}], "agreement": {"margin": 0.5, "all methods": {"on_each_member's_sign": {"agree": 3, "disagree": 0}, "on_each_pair's_order": {"agree": 3, "disagree": 0}}, "r²SCAN against r²SCAN+rVV10": {"on_each_member's_sign": {"agree": 3, "disagree": 0}, "on_each_pair's_order": {"agree": 3, "disagree": 0}, "mean_difference": 10.3, "mean_absolute_difference_as_percent_of_the_mean_size": 21.2, "mean_absolute_difference_in_changes_between_members_as_percent_of_their_mean_size": 115.2}, "PBEsol against r²SCAN+rVV10": {"on_each_member's_sign": {"agree": 3, "disagree": 0}, "on_each_pair's_order": {"agree": 3, "disagree": 0}, "mean_difference": 3.53, "mean_absolute_difference_as_percent_of_the_mean_size": 7.3, "mean_absolute_difference_in_changes_between_members_as_percent_of_their_mean_size": 7.6}, "LDA against r²SCAN+rVV10": {"on_each_member's_sign": {"agree": 3, "disagree": 0}, "on_each_pair's_order": {"agree": 3, "disagree": 0}, "mean_difference": -7.7, "mean_absolute_difference_as_percent_of_the_mean_size": 15.8, "mean_absolute_difference_in_changes_between_members_as_percent_of_their_mean_size": 31.4}, "HSE06 against r²SCAN+rVV10": {"on_each_member's_sign": {"agree": 3, "disagree": 0}, "on_each_pair's_order": {"agree": 3, "disagree": 0}, "mean_difference": 6.87, "mean_absolute_difference_as_percent_of_the_mean_size": 14.1, "mean_absolute_difference_in_changes_between_members_as_percent_of_their_mean_size": 79.0}}}, {"quantity": "the monoclinic phase's mean static permittivity", "methods_and_checks": ["DFT, for one domain at 0 K, from structures that the learned potential PET-MAD proposed. Each functional has its own relaxations. Against measurements, the static permittivity of stress-free cells in r²SCAN+rVV10 had errors of −31 to +145% (8 values) in HfO2 and its alloys and −11 to +27% (6 values) in ZrO2 and its alloys."], "members": [{"member": "Nb", "r²SCAN+rVV10": 20.3, "r²SCAN": 20.6, "PBEsol": 21.1, "LDA": 20.0, "HSE06": 19.8}, {"member": "Ta", "r²SCAN+rVV10": 20.1, "r²SCAN": 20.4, "PBEsol": 20.9, "LDA": 19.8, "HSE06": 19.6}, {"member": "V", "r²SCAN+rVV10": 20.7, "r²SCAN": 21.1, "PBEsol": 21.8, "LDA": 21.0, "HSE06": 20.4}], "agreement": {"margin": 0.2, "all methods": {"on_each_member's_sign": {"agree": 3, "disagree": 0}, "on_each_pair's_order": {"agree": 2, "disagree": 0, "too_close_to_tell": 1}}, "r²SCAN against r²SCAN+rVV10": {"on_each_member's_sign": {"agree": 3, "disagree": 0}, "on_each_pair's_order": {"agree": 2, "disagree": 0, "too_close_to_tell": 1}, "mean_difference": 0.333, "mean_absolute_difference_as_percent_of_the_mean_size": 1.6, "mean_absolute_difference_in_changes_between_members_as_percent_of_their_mean_size": 16.7}, "PBEsol against r²SCAN+rVV10": {"on_each_member's_sign": {"agree": 3, "disagree": 0}, "on_each_pair's_order": {"agree": 2, "disagree": 0, "too_close_to_tell": 1}, "mean_difference": 0.9, "mean_absolute_difference_as_percent_of_the_mean_size": 4.4, "mean_absolute_difference_in_changes_between_members_as_percent_of_their_mean_size": 50.0}, "LDA against r²SCAN+rVV10": {"on_each_member's_sign": {"agree": 3, "disagree": 0}, "on_each_pair's_order": {"agree": 2, "disagree": 0, "too_close_to_tell": 1}, "mean_difference": -0.1, "mean_absolute_difference_as_percent_of_the_mean_size": 1.5, "mean_absolute_difference_in_changes_between_members_as_percent_of_their_mean_size": 100.0}, "HSE06 against r²SCAN+rVV10": {"on_each_member's_sign": {"agree": 3, "disagree": 0}, "on_each_pair's_order": {"agree": 2, "disagree": 0, "too_close_to_tell": 1}, "mean_difference": -0.433, "mean_absolute_difference_as_percent_of_the_mean_size": 2.1, "mean_absolute_difference_in_changes_between_members_as_percent_of_their_mean_size": 33.3}}}]}